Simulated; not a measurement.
{"formula": "RbSn", "space_group": "I4_1/acd", "property": "Bader charges", "method": {"name": "r²SCAN, with Bader's analysis of the density", "program": "our DFT code", "known_error": "In our tests on over 100 crystals, our DFT code's and VASP's mean charges of an element differed by 0.01 e in the median, and by about 0.3 e at most, in perchlorates, where our DFT code's match a calculation with all the electrons."}, "notes": ["A Bader charge is not an oxidation state: in a salt it's usually smaller, and in an alloy it also counts how the atoms share the space.", "Our own script averages the atoms' charges, and gives any maximum of the density on a bond between two like atoms of a non-metal or metalloid to those atoms.", "The values leave out spin–orbit coupling.", "The remaining notes are on the crystal's structure and ground state.", "The gap in r²SCAN is typically 20 to 30% too narrow, by our tests."], "values": {"mean_charges_e": {"Rb": 0.73, "Sn": -0.73}, "mean_basin_volumes_Å3": {"Rb": 33.6, "Sn": 50.8}}, "structure": {"origin_choice": 2, "cell": {"a": 11.83, "c": 19.377}, "sites": [["Rb", "16e", 0.14, 0, 0.25], ["Rb", "16f", 0.1214, 0.3714, 0.125], ["Sn", "32g", 0.064, 0.1423, 0.4289]], "relaxed_in": "r²SCAN", "starting_structure": "a measured one from the Crystallography Open Database"}, "ground_state": {"method": "r²SCAN", "program": "our DFT code", "energy_above_hull_meV_per_atom": 0, "magnetic_order": "none"}, "run_times": {"this_property": ["Our DFT code, r²SCAN single point with Bader charges (32 atoms, 32 k-points): 28 s on 16 vCPUs (AMD EPYC)."]}}